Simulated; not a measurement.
{"formula": "MgHfIr2", "space_group": "Fm-3m", "property": "optical response and colour of a metal", "method": {"name": "r²SCAN", "program": "dft", "known_error": "In our tests on 21 metals, its reflectance near 633 nm missed the measured one by 4 percentage points in the median, but by 19 to 28 in copper, TiN and AuAl₂, and in an earlier test by 38 in VN."}, "notes": ["The spectrum is that of independent particles, without local fields or spin–orbit coupling. The free electrons' damping isn't calculated, but taken as 0.1 eV. The transitions between bands are smeared by 0.1 eV, and their lifetimes, which would smooth peaks and dips, are left out.", "A reflectance is a flat surface's at normal incidence, and the colour is that of its mirror reflection in daylight. They and ε are means over polarisations. The film is free-standing and has that mean ε, and the sunlight is AM1.5G. The sphere is far smaller than the wavelength, and a value for a range is a mean over photon energy. The dip is the lowest clear local minimum from 390 to 750 nm, and its place is only rough.", "The lowest plasmon is taken as the first energy at which ε₁ rises through zero with an ε₂ under 2, or under 5 if that zero is sharp. The strongest peak of energy loss can lie far higher. Over 8 eV ε₁ often grazes zero, so the plasmon can be many eV wide, and another zero could have counted. Its energy hasn't been tested against measurement."], "values": {"unscreened_plasma_energy_of_free_electrons_eV": 1.64, "lowest_plasmon_eV": 16.48, "interband_onset_eV": null, "reflectance_percent": {"450 nm": 44, "550 nm": 53, "633 nm": 67, "650 nm": 68}, "permittivity_at_633_nm": {"ε1": -11, "ε2": 16}, "dip_in_reflectance": {"wavelength_nm": 500, "reflectance_percent": 31}, "interband_ε2": {"0.5 eV": 86, "0.75 eV": 76, "1 eV": 64, "1.25 eV": 52, "1.5 eV": 39, "2 eV": 14, "3 eV": 11, "5 eV": 14}, "plasmonic_quality_−ε1/ε2_at_633_nm": 0.73, "colour_CIELAB": {"L*": 77, "a*": 15, "b*": 12, "C*": 19}, "sunlight_absorbed_by_an_opaque_piece_percent": 39, "daylight_through_a_10_nm_film_percent": 40, "absorption_of_a_small_sphere_in_water_um2_per_um3": {"400 to 700 nm": 19, "700 to 1350 nm": 3.3}, "mean_interband_ε2_from_800_to_2500_nm": 63}, "structure": {"cell": {"a": 6.347}, "sites": [["Mg", "4a", 0, 0, 0], ["Hf", "4b", 0.5, 0.5, 0.5], ["Ir", "8c", 0.25, 0.25, 0.25]], "relaxed_in": "r²SCAN", "starting_structure": "a calculated one from the Materials Project"}, "ground_state": {"method": "r²SCAN", "program": "dft", "energy_above_hull_meV_per_atom": 0, "magnetic_order": "none"}, "notes_on_the_results": {"notes": ["The mean ε₁ first rises through zero at 2.39 eV, but with an ε₂ of 6.9 that is too damped to count as a plasmon. The lowest zero that is sharp, or has little loss, is the plasmon at 16.48 eV.", "Up to 8 eV, the mean ε₂ of the transitions between bands has local peaks of 13 at 2.8 eV and 15 at 5.2 eV. It is already over 1 at 0.3 eV, the lowest energy that is looked at, so no onset is given. A clear window, in which it stays under 1 just above the plasmon, is looked for only where the plasmon lies under 5 eV.", "Between 0.5 and 5 eV, a small sphere of it in water absorbs with its most prominent peak at 2.32 eV, where its cross-section for each volume is 33 μm² per μm³ and ε is −2.3 + 7.4i. The sphere's plasmon needs ε₁ near −3.5 and a small ε₂."]}, "run_times": {"this_property": ["r²SCAN single point with independent-particle optics (4 atoms, 1,024 k-points, 35 empty bands): 3.8 min on 4 vCPUs (AMD EPYC)."]}}